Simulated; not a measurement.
{"formula": "La2RuAl", "space_group": "Cm", "property": "Mössbauer parameters", "of": {"nucleus": "99Ru"}, "method": {"name": "r²SCAN", "program": "dft", "known_error": "In our tests its isomer shifts missed 11 measured ones by 0.06 mm/s on average, of a range of 1.9."}, "notes": ["The parameters are for atoms at rest. Velocities are for the γ ray of 89.4 keV. The coupling is eQVzz, for the excited level's tabulated quadrupole moment Q of +231 mb (Stone, IAEA, INDC(NDS)-0833, 2021).", "The hyperfine field rests on the calculated magnetic order, leaves out its orbital and dipolar parts, which can be as large, and isn't given as a value. In our tests on two oxides, with parallel spins, it was 0.9 and 2.9 times the measured one.", "The isomer shift is against Ru metal, from the density at the nucleus by a straight line that is fitted to the measured shifts of 11 sites. Four of those are complex ions, which we calculated in salts of our own choice. We haven't compared this nucleus's calculated couplings with measured ones.", "The gradients are those of the magnetic state, whose order, uneven filling of the orbitals or slight distortion can give a site a gradient or an asymmetry that the structure's symmetry forbids."], "caution": "The crystal's structure or ground state is in some doubt; see the notes after the results.", "values": {"sites": {"Ru": {"isomer_shift_mm_per_s": 0.11, "quadrupole_coupling_mm_per_s": -1.17, "Vzz_1e21_V_per_m2": -15.1, "asymmetry": 0.45, "Vzz_axis": "along a (towards a neighbouring Al)", "contact_hyperfine_field_T": null}}}, "structure": {"cell": {"a": 8.466, "b": 3.881, "c": 7.583, "beta": 108.33}, "sites": [["La", "2a", 0, 0, 0], ["La", "2a", 0.1518, 0, 0.5366], ["Ru", "2a", 0.4748, 0, 0.2646], ["Al", "2a", 0.7777, 0, 0.2694]], "relaxed_in": "r²SCAN", "starting_structure": "a calculated one from the Alexandria database"}, "ground_state": {"method": "r²SCAN", "program": "dft", "energy_above_hull_meV_per_atom": 100, "magnetic_order": "ferromagnetic", "kind_of_order_is_decided_in_this_method": false}, "notes_on_the_results": {"notes": ["At Ru the calculation gives a contact hyperfine field of +2.6 T, counted as positive along the crystal's net spin moment.", "By Löwdin's projections, Ru's d orbitals hold 7.53 electrons, and dxy + dx²−y² − (dxz + dyz)/2 − dz² is +0.10, with z along the axis of Vzz. These counts move charge from anions to cations, so they compare only between sites with like neighbours, and to about 0.03 electron. A positive imbalance makes Vzz more positive, but uneven p orbitals, which aren't counted, often outweigh it.", "The remaining notes are on the crystal's structure and ground state.", "Another structure of this formula, one built by analogy with a form of Ce₂RuAl, in space group P6_3cm, lies 69 meV per atom below the crystal.", "The magnetic order is undecided, since the lowest states are too close to rank with confidence. DFT often gives a metal weak moments that the real one lacks, so this one's may not be real."]}, "run_times": {"this_property": ["r²SCAN single point with electric field gradients, 2 runs (4 atoms, spin-polarised): 4.1 min (3,456 k-points) and 11 min (9,000 k-points) on 16 vCPUs (Intel Xeon).", "r²SCAN single point (4 atoms, 1,944 k-points, spin-polarised): 4.5 min on 16 vCPUs (Intel Xeon).", "Together these used 5.3 vCPU-hours."]}}